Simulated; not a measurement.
{"formula": "HfZrFe4", "space_group": "F-43m", "property": "magnetic moments under pressure", "method": {"name": "r²SCAN, from cells of slightly less and more volume with the shape and atoms relaxed, at 0 K", "program": "dft", "known_error": "In our tests of r²SCAN on three strongly magnetic metals, the net moment's fall with pressure was within 12% of the measured one in two of them, but three times too small in YFe₂, and in 29 crystals whose d ln m/d ln V was 1 or more, another meta-GGA found no magnetic order in half, and typically differed by a factor of two in the rest."}, "notes": ["The values leave out spin–orbit coupling.", "The remaining notes are on the crystal's structure and ground state.", "r²SCAN puts the magnetic metals Cr, Fe and Co too low in energy beside many of their compounds, so one that has been made can seem unstable, most of all where that element is among its competing phases.", "r²SCAN can give a metal moments that are too large, or that the real one lacks, and can choose the wrong order."], "structure": {"cell": {"a": 7.065}, "sites": [["Hf", "4a", 0, 0, 0], ["Zr", "4c", 0.25, 0.25, 0.25], ["Fe", "16e", 0.6252, 0.6252, 0.6252]], "relaxed_in": "r²SCAN", "starting_structure": "a calculated one from the Materials Project"}, "values": {"log_moment_slope_with_log_volume": 1.13, "hydrostatic_bulk_modulus_GPa": 143}, "ground_state": {"method": "r²SCAN", "program": "dft", "energy_above_hull_meV_per_atom": 3, "magnetic_order": "ferrimagnetic"}, "notes_on_the_results": {"notes": ["With 2% less and more volume (steps of 0.02 in ln V), and the shape and atoms relaxed, in the same magnetic order, the pressure changes by +2.98 and −2.75 GPa, which is a bulk modulus of 143 GPa.", "The integral of the spin density's size, which is 2.12 μB per atom, changes by −2.30% when squeezed and by +2.24% when stretched, so d ln m/d ln V is 1.13. The net moment changes by −0.116 and +0.111 μB per formula unit."]}, "run_times": {"this_property": ["r²SCAN relaxation in a fixed cell, 3 runs (6 atoms, 1,024 k-points, spin-polarised): from 8 s (1 step) to 11 s (3 steps) on 16 vCPUs (AMD EPYC), summing to 29 s."]}}